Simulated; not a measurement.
{"formula": "Hf0.63Zr0.37Se2", "space_group": "P-3m1", "property": "random alloy", "of": {"alloy": "Hf1-xZrxSe2", "x": 0.37}, "method": {"name": "r²SCAN+rVV10 on a special quasirandom cell of 81 atoms, at 0 K and without the entropy of mixing; the gap is HSE06's without spin–orbit coupling, self-consistent on one k-point, plus what a dense mesh adds in the end members, and with degenerate band edges averaged", "program": "The DFT code, and icet 4.0 for the arrangement", "known_error": "In our tests on 150 semiconductors to which it gave 1 to 4 eV, HSE06 missed the measured gap by 0.3 eV on average, and was up to about 1 eV too narrow in ionic ones; in 15 alloys, mostly of tetrahedral semiconductors, its bowing was 0.2 eV off on average."}, "notes": ["The gap with spin–orbit coupling is HSE06's, less the 0.16 eV that the coupling takes from the end members' gaps in r²SCAN+rVV10, in proportion.", "The distances are means over each shared site's 6 nearest atoms.", "The formation energy is relative to hcp Hf, ω-Zr (lower in r²SCAN+rVV10 than its usual form) and trigonal Se.", "Our list of phases has no other structure of this formula, so none was compared."], "structure": {"cell": {"a": 3.765, "c": 6.198}, "sites": [[{"Hf": 0.63, "Zr": 0.37}, "1a", 0, 0, 0], ["Se", "2d", "1/3", "2/3", 0.2521]], "relaxed_in": "r²SCAN+rVV10", "starting_structure": "one between the relaxed HfSe2 and ZrSe2, both begun in the structure of HfSe2, which is a calculated one from the Materials Project"}, "values": {"band_gap_eV": 1.06, "band_gap_with_spin_orbit_eV": 0.9, "gap_type": "indirect", "valence_top_at": "Γ", "conduction_bottom_at": "L", "least_direct_gap_at_the_points_calculated_eV": 2.04, "bowing_at_this_x_eV": 0.09, "end_members_gaps_in_this_structure_eV": {"HfSe2": 1.16, "ZrSe2": 0.96}, "mixing_energy_meV_per_atom": 0.4, "interaction_parameter_eV_per_shared_site": 0.005, "formation_energy_eV_per_atom": -1.554, "density_g_per_cm3": 6.64, "volume_Å3_per_atom": 25.36, "volume_above_vegards_law_percent": 0.0, "mean_nearest_neighbour_distances_Å": {"Hf–Se": 2.67, "Zr–Se": 2.69}}, "ground_state": {"method": "r²SCAN+rVV10", "program": "dft", "energy_above_hull_meV_per_atom": 0}, "notes_on_the_results": {"notes": ["The structure is the supercell's average, in HfSe2's symmetry, and the atoms lie up to 0.03 Å from its sites. A learned potential took the relaxation's first steps, and DFT finished it."]}, "run_times": {"this_property": ["r²SCAN+rVV10 single point, 7 runs (3 atoms): from 4 s (196 k-points) to 7 s (216 k-points) on 4 vCPUs, summing to 42 s.", "r²SCAN+rVV10 relaxation, 4 runs (3 atoms): from 8 s (576 k-points, 2 steps) to 17 s (600 k-points, 3 steps) on 4 vCPUs, summing to 48 s.", "r²SCAN+rVV10 relaxation (81 atoms, 2×2×2 k-mesh, 7 steps): 3.9 min on 16 vCPUs (AMD EPYC).", "r²SCAN+rVV10 single point with band energies, 8 runs (3 atoms): from 4 s (27 k-points, bands at 3 k-points) to 12 s (320 k-points, bands at 207 k-points) on 4 vCPUs, summing to 58 s.", "r²SCAN+rVV10 single point with band energies (81 atoms, 1 k-point, bands at 7 k-points): 67 s on 16 vCPUs (AMD EPYC).", "r²SCAN+rVV10+SOC single point with band energies, 3 runs (3 atoms): from 5 s (196 k-points, bands at 10 k-points) to 8 s (27 k-points, bands at 3 k-points) on 4 vCPUs (AMD EPYC), summing to 19 s.", "r²SCAN+rVV10+SOC single point with band energies (3 atoms, 196 k-points, with a search for the band edges over many further k-points): 3 s on 16 vCPUs (AMD EPYC).", "The learned potential PET-MAD, first guess at the structure, which DFT may not use (3 atoms): 14 s on 4 vCPUs (AMD EPYC).", "The learned potential PET-MAD, relaxations of the shaken end members, with the choice of their supercell (81 atoms): 29 s on 4 vCPUs (Intel Xeon).", "HSE06 single point with band energies, 4 runs (3 atoms, bands at 3 k-points): from 10 s (240 k-points) to 16 s (243 k-points) on 16 vCPUs (AMD EPYC), summing to 53 s.", "icet and the learned potential PET-MAD, search for a special quasirandom structure, and its relaxation to start DFT from (81 atoms): 22 s on 4 vCPUs (AMD EPYC).", "HSE06 single point with unfolded bands (81 atoms, 1 k-point, bands at 3 k-points): 42 min on 32 vCPUs (AMD EPYC).", "Together these used 24 vCPU-hours.", "Of these, the runs added for a random alloy's supercell (methods run: r²SCAN+rVV10, a learned potential, HSE06, r²SCAN+rVV10+SOC) used 24 vCPU-hours.", "A calculation may also rest on runs that weren't added for it.", "Its runs, timed or not, include those on its pure end members."]}}